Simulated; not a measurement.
{"formula": "Ba2V4Te3O18", "space_group": "C2/c", "property": "the paramagnet's gap, local moments and mass enhancement, from its d electrons' repulsion", "method": {"name": "DFT+DMFT, starting from the crystal as relaxed in r²SCAN", "program": "w2dynamics 1.1.5; Quantum ESPRESSO 7.5; TRIQS 4.0.2", "settings": {"double_counting": "following", "bands": "pbesol", "kelvin": 600, "anion_u": true}, "run_in": "PBEsol+DMFT at 600 K", "by_quantity": ["band gap: PBEsol+DMFT at 600 K, paramagnetic"], "in_general": "Dynamical mean-field theory solves open d shells' density–density repulsion by quantum Monte Carlo, without magnetic order, spin–orbit coupling or correlations between atoms. It starts from DFT, with a fixed U lowering anions' p levels. U is from linear response (±0.5 eV), and J 70% of the atom's. Gaps are mostly within 1 eV of measurement (Fe₂O₃'s is nearly doubled), γ within about threefold. Some Mott insulators stay metallic. This calculation starts from PBEsol's bands. In our tests its gaps on r²SCAN's and PBEsol's bands differed by up to about 0.8 eV, either way. On r²SCAN's its γ was lower in 9 of 10 metals, typically by 15%, and so further below measurement in 8. On r²SCAN's bands over a third of the high-spin oxides of Mn, Fe and Co didn't settle, and so got no values. On PBEsol's, the fluoride MnF₂'s gap is 2 to 4 eV too narrow. Quantum ESPRESSO gives the bands and U. TRIQS gives the orbitals and lattice sums, and w2dynamics the Monte Carlo, which TRIQS repeats. Our own scripts run the loop, fit the self-energy, and derive gaps, masses and γ.", "caveats": ["A broad band may give none, though it holds many states. The gap is found from a self-energy that is continued from imaginary frequencies, so gaps that differ by under about 0.4 eV may differ only by noise.", "Hund's coupling, the double counting and the use of a U on anions were chosen here to suit measured gaps, masses and heat capacities, perhaps including this crystal's."]}, "values": {"paramagnet's_state_by_DMFT_(insulator_semimetal_bad_metal_damped_metal_or_Fermi_liquid)": "insulator", "paramagnet's_gap_by_DMFT_in_eV": 3.0, "magnetic_ions'_share_of_the_states_at_the_poorer_edge_of_the_gap_by_DMFT_taken_as_0_if_there_is_no_gap_or_a_wide_band_sets_it_in_%": 0, "mass_enhancement_by_DMFT": null, "electronic_heat_capacity_coefficient_γ_by_DMFT_per_formula_unit_in_mJ/(mol_K²)": null, "paramagnet's_largest_lasting_local_moment_along_one_axis_by_DMFT_in_μB": 0.0, "largest_instantaneous_local_moment_along_one_axis_by_DMFT_in_μB": 1.49}, "structure": {"cell": {"a": 19.897, "b": 5.672, "c": 14.824, "beta": 99.09}, "sites": [["Ba", "8f", 0.1648, 0.0761, 0.2937], ["V", "8f", 0.0169, 0.1014, 0.101], ["V", "8f", 0.2264, 0.0269, 0.0881], ["Te", "4e", 0, 0.635, 0.25], ["Te", "8f", 0.1102, 0.3965, 0.9681], ["O", "8f", 0.0264, 0.1814, 0.9822], ["O", "8f", 0.0442, 0.1438, 0.6848], ["O", "8f", 0.054, 0.2205, 0.3764], ["O", "8f", 0.0793, 0.278, 0.1483], ["O", "8f", 0.0909, 0.3157, 0.843], ["O", "8f", 0.167, 0.1209, 0.9872], ["O", "8f", 0.1962, 0.1863, 0.6443], ["O", "8f", 0.1942, 0.4258, 0.4359], ["O", "8f", 0.2371, 0.252, 0.1593]], "relaxed_in": "r²SCAN", "starting_structure": "a measured one from the Crystallography Open Database"}, "notes_on_the_results": {"notes": ["DFT+DMFT of the paramagnet at 600 K, by w2dynamics and TRIQS on Quantum ESPRESSO's PBEsol bands without spin. A fixed U, from linear response in other compounds, acts on the p shells: 8 eV on O and 2 eV on Te. The d shells have U from linear response and J at 70% of the free atom's: 5.5 and 0.64 eV for V1; 5.3 and 0.64 eV for V2.", "The paramagnet is an insulator, with a gap of 3.0 eV, where the bands have a gap of 2.9 eV. In their nearest 0.5 eV, the main bodies of states are 5% V1 d and 1% V2 d on the filled side and 60% V1 d and 12% V2 d on the empty one.", "V1's d shell holds 2.60 electrons with its share of the bonds (2.81 in the bands), and that number fluctuates by ±1.01. Electrons in each orbital, lowest level first: 0.48; 0.49; 0.50; 0.56; 0.56.", "V1's moment is 1.48 μB at any instant, as a root mean square along one axis, and 0.01 μB of that lasts rather than being screened. Its d states peak at about −4.2, +1.8 and +3.4 eV from the middle of the gap.", "V2's d shell holds 2.67 electrons with its share of the bonds (2.87 in the bands), and that number fluctuates by ±1.02. Electrons in each orbital, lowest level first: e 0.47; e 0.51; t₂ 0.54; t₂ 0.57; t₂ 0.59.", "V2's moment is 1.49 μB at any instant, as a root mean square along one axis, and 0.00 μB of that lasts rather than being screened. Its d states peak at about −4.4, +2.1, +3.0 and +3.7 eV from the middle of the gap. Peaks that lie over 1 eV away are rough, and may merge. A broad band may give none, though it holds many states. The gap is found from a self-energy that is continued from imaginary frequencies, so gaps that differ by under about 0.4 eV may differ only by noise."]}, "run_times": {"this_calculation": ["Quantum ESPRESSO, DFPT@PBEsol linear-response Hubbard U with its ground state, 2 runs (54 atoms, coarse k- and q-meshes): 2.1 h (1 perturbed atom) and 5.7 h (2 perturbed atoms) on 16 vCPUs (AMD EPYC)."]}}